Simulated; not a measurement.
{"formula": "Pt2AgAu", "space_group": "C2/m", "property": "optical response and colour of a metal", "method": {"name": "r²SCAN", "program": "dft", "known_error": "In our tests on 21 metals, its reflectance near 633 nm missed the measured one by 4 percentage points in the median, but by 19 to 28 in copper, TiN and AuAl₂, and in an earlier test by 38 in VN."}, "notes": ["The spectrum is that of independent particles, without local fields or spin–orbit coupling. The free electrons' damping isn't calculated, but taken as 0.1 eV. The transitions between bands are smeared by 0.1 eV, and their lifetimes, which would smooth peaks and dips, are left out.", "A reflectance is a flat surface's at normal incidence, and the colour is that of its mirror reflection in daylight. They and ε are means over polarisations. The film is free-standing and has that mean ε, and the sunlight is AM1.5G. The sphere is far smaller than the wavelength, and a value for a range is a mean over photon energy.", "r²SCAN puts the filled d bands of Ag and Au too high, so any transitions from them begin too low, in a true metal by some tenths of an eV.", "The lowest plasmon is taken as the first energy at which ε₁ rises through zero with an ε₂ under 2, or under 5 if that zero is sharp."], "caution": "The crystal's structure or ground state is in some doubt; see the notes after the results.", "structure": {"cell": {"a": 5.554, "b": 9.75, "c": 2.775, "beta": 119.56}, "sites": [["Pt", "4e", 0.25, 0.25, 0], ["Ag", "2c", 0, 0, 0.5], ["Au", "2d", 0, 0.5, 0.5]], "relaxed_in": "r²SCAN", "starting_structure": "a calculated one from the Alexandria database"}, "values": {"unscreened_plasma_energy_of_free_electrons_eV": 7.15, "least_unscreened_plasma_energy_over_polarisations_eV": 6.3, "polarisation_of_plasmon_and_onset": "in the direction in which the crystal conducts best", "lowest_plasmon_eV": null, "interband_onset_eV": null, "reflectance_percent": {"450 nm": 57, "550 nm": 62, "633 nm": 67, "650 nm": 68}, "permittivity_at_633_nm": {"ε1": -11, "ε2": 15}, "interband_ε2": {"0.5 eV": 64, "0.75 eV": 40, "1 eV": 29, "1.25 eV": 22, "1.5 eV": 18, "2 eV": 14, "3 eV": 9.6, "5 eV": 5.8}, "plasmonic_quality_−ε1/ε2_at_633_nm": 0.76, "colour_CIELAB": {"L*": 83, "a*": 1, "b*": 5, "C*": 5}, "sunlight_absorbed_by_an_opaque_piece_percent": 28, "daylight_through_a_10_nm_film_percent": 29, "width_of_hyperbolic_range_eV": 0.0, "absorption_of_a_small_sphere_in_water_um2_per_um3": {"400 to 700 nm": 20, "700 to 1350 nm": 3.6}, "mean_interband_ε2_from_800_to_2500_nm": 32}, "ground_state": {"method": "r²SCAN", "program": "dft", "energy_above_hull_meV_per_atom": 28, "magnetic_order": "none"}, "notes_on_the_results": {"notes": ["The free electrons' plasma energy is 7.15 eV (7.7 at 19° from c, 7.4 at 11° from a and 6.3 along b). The plasmon is given for light polarised in the direction in which the crystal conducts best. That polarisation's ε₁ first rises through zero at 5.86 eV, but with an ε₂ of 4.9 that is too damped to count as a plasmon. With such a loss a zero counts only if its width is under a fifth of its energy, and this one's width is more than that energy. That polarisation has no plasmon up to 24 eV.", "For light polarised in the direction in which the crystal conducts best, the ε₂ of the transitions between bands is already over 1 at 0.3 eV, the lowest energy that is looked at, so no onset is given.", "At 633 nm, depending on the polarisation, the reflectance runs from 66 to 69%, a contrast of 3 points.", "The absorption of a small sphere of it in water has no strong, clear peak between 0.5 and 5 eV, but rises to 72 μm² per μm³ by 5 eV. The sphere's plasmon needs ε₁ near −3.5 and a small ε₂.", "From 5.81 eV to 7.98 eV, ε₁ is negative for one polarisation and positive for another. But to count as hyperbolic it has to be larger in size than ε₂ in both, and no such range is 0.05 eV wide. Within that stretch it comes nearest at 7.68 eV, where ε is −0.29 + 4.0i at 25° from c and 0.61 + 4.2i at 55° from a.", "The remaining notes are on the crystal's structure and ground state.", "Another structure of this formula, one from our own calculations in space group P2/m, lies 28 meV per atom below the crystal."]}, "run_times": {"this_property": ["r²SCAN single point with independent-particle optics (4 atoms, 1,024 k-points, 70 bands, k·p interpolation between the k-points): 2.4 min on 4 vCPUs (Intel Xeon)."]}}